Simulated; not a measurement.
{"formula": "TlCdMnBr5", "space_group": "C2/c", "property": "magnetic ground state among collinear orders", "method": {"name": "r²SCAN+U+rVV10 (U = 1.7 eV on Mn)", "program": "dft", "known_error": "On oxides and halides with a U in our tests, it told rightly whether a magnet has a net moment or is an antiferromagnet in 158 of 184, missed measured ordered moments by 0.3 μB on average, and gave an order to 10 of 11 that really have none. Its competing phases and elements may have used any of our builds. Put on one zero, their energies agreed within 0.13 meV per atom in nine of ten, but about one magnetic run in fifty ended in another state."}, "notes": ["The moments are spins alone, and a site's is that within a sphere whose radius is about 0.4 of its atom's shortest bond.", "The values with spin–orbit coupling rest on a further run, with no atom moved and the spins started along c. All the others leave it out.", "In our tests on five chlorides and bromides, the gap in r²SCAN with a U was up to 1.5 eV too narrow."], "caution": "Some of these results are doubtful; see the notes after them.", "values": {"magnetic_order": "antiferromagnetic", "kind_of_order_is_decided_in_this_method": true, "net_moment_μB_per_formula_unit": 0.0, "site_moments_μB": {"Mn": [4.42, -4.42]}, "with_spin_orbit": {"sizes_of_spin_moments_μB": {"Mn": 4.42}}, "without_it_on_the_same_k_points": {"sizes_of_spin_moments_μB": {"Mn": 4.42}}, "list_of_orders": [{"order": "the ground state's order (spins opposed in all of the Mn–Mn pairs at 5.60 Å and none at 6.60 Å)", "energy_meV_per_magnetic_atom": -1.1}, {"order": "spins opposed in half of the Mn–Mn pairs at 5.60 Å and half at 6.60 Å", "energy_meV_per_magnetic_atom": -0.9}, {"order": "spins opposed in all of the Mn–Mn pairs at 5.60 Å and half at 6.60 Å", "energy_meV_per_magnetic_atom": -0.8}, {"order": "spins opposed in none of the Mn–Mn pairs at 5.60 Å and all at 6.60 Å", "energy_meV_per_magnetic_atom": -0.7}, {"order": "parallel spins", "energy_meV_per_magnetic_atom": 0}]}, "structure": {"cell": {"a": 9.115, "b": 12.34, "c": 9.708, "beta": 110.95}, "sites": [["Tl", "4e", 0, 0.3524, 0.25], ["Cd", "4a", 0, 0, 0], ["Mn", "4e", 0, 0.681, 0.25], ["Br", "4e", 0, 0.0874, 0.25], ["Br", "8f", 0.126, 0.2037, 0.6116], ["Br", "8f", 0.1856, 0.4309, 0.9573]], "relaxed_in": "r²SCAN+U+rVV10 (U = 1.7 eV on Mn)", "starting_structure": "a calculated one from the Alexandria database"}, "ground_state": {"method": "r²SCAN+U+rVV10", "program": "dft", "energy_above_hull_meV_per_atom": 71}, "notes_on_the_results": {"notes": ["By their coarse meshes of k-points, the list's energies can be several meV off.", "Spins are opposed in all of the Mn–Mn pairs at 5.60 Å and in none at 6.60 Å. The spins form alternating (100) layers, 4.3 Å apart.", "This is the lowest state found from nine collinear starts. The list's distances and energies, per Mn, are from rougher runs with fewer k-points, on the structure relaxed from parallel spins. With the full k-points, and relaxed only where that promised a gain, this state lies 1.1 meV per Mn below parallel spins. Relaxing this order promised next to no gain, so its structure is the one to which the parallel start relaxed. The list leaves out further states, from −0.7 up."]}}